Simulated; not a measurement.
{"formula": "La2MnIr3", "space_group": "R-3m", "property": "magnetic moments under pressure", "method": {"name": "r²SCAN, from cells of slightly less and more volume with the shape and atoms relaxed, at 0 K", "program": "dft", "known_error": "In our tests of r²SCAN on three strongly magnetic metals, the net moment's fall with pressure was within 12% of the measured one in two of them, but three times too small in YFe₂, and in 29 crystals whose d ln m/d ln V was 1 or more, another meta-GGA found no magnetic order in half, and typically differed by a factor of two in the rest."}, "notes": ["The values leave out spin–orbit coupling.", "The remaining notes are on the crystal's structure and ground state.", "r²SCAN can give a metal moments that are too large, or that the real one lacks, and can choose the wrong order."], "caution": "The crystal's structure or ground state is in some doubt; see the notes after the results.", "values": {"log_moment_slope_with_log_volume": 0.75, "hydrostatic_bulk_modulus_GPa": 143}, "structure": {"cell": {"a": 5.659, "c": 12.402}, "sites": [["La", "6c", 0, 0, 0.3731], ["Mn", "3a", 0, 0, 0], ["Ir", "9d", 0.5, 0, 0.5]], "relaxed_in": "r²SCAN", "starting_structure": "a guess, made by putting other elements into another crystal's structure, and relaxing or resizing it with learned potentials"}, "ground_state": {"method": "r²SCAN", "program": "dft", "energy_above_hull_meV_per_atom": 0, "magnetic_order": "antiferromagnetic"}, "notes_on_the_results": {"notes": ["With 2% less and more volume (steps of 0.02 in ln V), and the shape and atoms relaxed, in the same magnetic order, the pressure changes by +2.99 and −2.73 GPa, which is a bulk modulus of 143 GPa. Each 1% of volume changes a by 0.38% and c by 0.25%.", "The integral of the spin density's size, which is 0.74 μB per atom, changes by −1.55% when squeezed and by +1.44% when stretched, so d ln m/d ln V is 0.75.", "The remaining notes are on the crystal's structure and ground state.", "In its magnetic order, a distortion strains the crystal by up to 0.3%, which is averaged out in the structure that is given."]}, "run_times": {"this_property": ["r²SCAN relaxation in a fixed cell, 7 runs (12 atoms, 400 k-points, spin-polarised): from 43 s (1 step) to 74 s (3 steps) on 16 vCPUs (AMD EPYC), summing to 7.1 min."]}}